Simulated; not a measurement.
{"formula": "YP5O14", "space_group": "Pnma", "property": "effective masses", "method": {"name": "r²SCAN without spin–orbit coupling or phonons, as the bare bands' conductivity masses, averaged over each edge's carriers at 300 K", "program": "The DFT code and BoltzTraP2 26.3.1", "known_error": "We have no test on bands as narrow as its holes', whose masses depend strongly on the functional, and whose real carriers often hop as small polarons, while in our tests the electrons' masses of 12 semiconductors were 8% off HSE06's."}, "notes": ["A carrier's mass is the harmonic mean over directions.", "The distance to the next band is the least at one k-point, among the states within 0.1 eV of the edge.", "A density-of-states mass gives the effective density of states at 300 K, and can lie under the conductivity mass where a band isn't parabolic.", "The remaining notes are on the crystal's structure and ground state.", "The gap in r²SCAN is typically 20 to 30% too narrow, by our tests."], "caution": "Some of these results are doubtful; see the notes after them.", "structure": {"cell": {"a": 8.724, "b": 12.747, "c": 8.983}, "sites": [["Y", "4c", 0.0192, 0.25, 0.0573], ["P", "4c", 0.4285, 0.25, 0.0068], ["P", "8d", 0.009, 0.5824, 0.2978], ["P", "8d", 0.2431, 0.5679, 0.7731], ["O", "4c", 0.2721, 0.25, 0.9422], ["O", "4c", 0.4607, 0.25, 0.1676], ["O", "8d", 0.0069, 0.6358, 0.1537], ["O", "8d", 0.0257, 0.1533, 0.5643], ["O", "8d", 0.1124, 0.5063, 0.6803], ["O", "8d", 0.1568, 0.1171, 0.1602], ["O", "8d", 0.1652, 0.5301, 0.3441], ["O", "8d", 0.1738, 0.6276, 0.8965]], "relaxed_in": "r²SCAN", "starting_structure": "a measured one from the Crystallography Open Database"}, "values": {"electron_mass_mₑ": 0.57, "electron_masses_by_direction_mₑ": {"along b": 0.52, "along c": 0.58, "along a": 0.6}, "electron_density_of_states_mass_mₑ": 0.56, "effective_density_of_conduction_states_at_300_K_per_cm3": 1.1e+19, "conduction_bottom_at": "Γ", "distance_to_the_next_conduction_band_eV": 0.55, "hole_mass_mₑ": 14, "hole_masses_by_direction_mₑ": {"along a": 8.9, "along c": 15, "along b": 24}, "hole_density_of_states_mass_mₑ": 9.3, "effective_density_of_valence_states_at_300_K_per_cm3": 7.1e+20, "valence_top_at": "Γ", "distance_to_the_next_valence_band_eV": 0.0}, "ground_state": {"method": "r²SCAN", "program": "dft", "energy_above_hull_meV_per_atom": 0, "magnetic_order": "none"}, "notes_on_the_results": {"notes": ["A check of the slopes at some points suggests that the interpolation makes the holes about 9% too heavy."]}, "run_times": {"this_property": ["r²SCAN single point with band energies, 6 runs (80 atoms, 12 k-points): from 28 s (bands at 20 k-points) to 4.7 min (bands at 320 k-points) on 16 vCPUs (AMD EPYC), summing to 12 min.", "BoltzTraP2, band interpolation and Boltzmann transport (80 atoms, 22 bands, 262 irreducible k-points): 10 s on 4 vCPUs (AMD EPYC).", "Together these used 3.2 vCPU-hours."]}}